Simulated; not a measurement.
{"formula": "AgCrSe2", "space_group": "R3m", "property": "surface energy and band edges", "of": {"face": "(1 0 -1 4)", "terminations": ["Se, with Cr at 0.23 Å beneath it as cut", "Ag, with Se at 0.91 Å beneath it as cut"]}, "method": {"name": "r²SCAN on a slab", "program": "dft"}, "notes": ["Those differ slightly, which adds to the error of any difference between the runs, and can by itself fail a check.", "The slab's two sides differ, so its energy and stress are their means, and any pair of numbers is in the order of the terminations.", "The slab is bare and stoichiometric. A learned potential (PET-OMat) chose its cut.", "The remaining notes are on the crystal's structure and ground state.", "r²SCAN can choose the wrong magnetic order, or give one to a crystal that really has none."], "caution": "Some of these results are doubtful; see the notes after them.", "structure": {"cell": {"a": 3.729, "c": 21.108}, "sites": [["Ag", "3a", 0, 0, 0], ["Cr", "3a", 0, 0, 0.1511], ["Se", "3a", 0, 0, 0.417], ["Se", "3a", 0, 0, 0.8801]], "relaxed_in": "r²SCAN", "starting_structure": "a measured one from the Crystallography Open Database", "slab": {"atoms": 48, "thickness_A": 16.5, "surface_cell": {"a": 3.73, "b": 16.5, "gamma": 90.0}}}, "values": {"mean_surface_energy_J_per_m2": null, "ionisation_energy_eV": null, "electron_affinity_eV": null}, "ground_state": {"method": "r²SCAN", "program": "dft", "energy_above_hull_meV_per_atom": 0, "magnetic_order": "antiferromagnetic"}, "notes_on_the_results": {"notes": ["As cut, the slab has an electric field inside, from a polar cut or from charge that passes between its sides, and it wasn't relaxed. Another termination of this face needn't have one. Such a field tilts a slab's levels, and makes its energy depend on its thickness. So its figures are unreliable, and none is given as a value.", "The cut breaks 6.5 Ag–Se (2.78 Å) and 6.5 Cr–Se (2.52 to 2.58 Å) bonds per nm², for the two new faces together.", "The remaining notes are on the crystal's structure and ground state.", "Learned potentials relaxed some other structures of this formula and put them higher, and DFT didn't calculate them, so one may still be lower.", "Without a U, the gap in r²SCAN of a compound with moments on an open d shell can be several times too narrow."], "on_the_method": {"known_error": "None applies, since it gives no value."}}, "run_times": {"this_property": ["The learned potential PET-OMat, first guess at the structure, which DFT may not use (8 atoms): 16 s on 4 vCPUs (Intel Xeon).", "The learned potential PET-OMat, screening and relaxations of candidate slabs, 4 runs (at most 96 atoms): from 45 s (1 face) to 3.9 min (12 faces) on 16 vCPUs, summing to 8.0 min.", "r²SCAN single point, 25 runs (spin-polarised): from 22 s (8 atoms, 208 k-points) to 7.0 min (64 atoms, 45 k-points, cell with vacuum) on 16 vCPUs (AMD EPYC), summing to 67 min.", "r²SCAN single point, 4 runs (spin-polarised): from 36 s (8 atoms, 176 k-points) to 4.8 min (8 atoms, 1,440 k-points) on 4 vCPUs, summing to 7.8 min.", "r²SCAN relaxation in a fixed cell, 8 runs (spin-polarised, cell with vacuum): from 32 s (16 atoms, 24 k-points, 4 steps) to 8.4 min (64 atoms, 20 k-points, 8 steps) on 16 vCPUs, summing to 34 min.", "r²SCAN single point with band energies (96 atoms, 8 k-points, bands at 17 k-points, spin-polarised, cell with vacuum): 13 min on 16 vCPUs (AMD EPYC).", "r²SCAN single point with band energies, 2 runs (8 atoms, bands at 1 k-point, spin-polarised): 10 s (49 k-points) and 16 s (128 k-points) on 4 vCPUs (AMD EPYC).", "HSE06 single point with band energies (8 atoms, 49 k-points, bands at 3 k-points, spin-polarised): 42 s on 16 vCPUs (AMD EPYC).", "PBEsol+U single point, 6 runs (8 atoms, 16 k-points, spin-polarised): 3 to 11 s each on 4 vCPUs, summing to 38 s.", "PBEsol+U search for the lowest filling of the orbitals (8 atoms, 16 k-points, spin-polarised, light settings): 5 s on 4 vCPUs (Intel Xeon 6975P-C).", "HSE06 single point with band energies (8 atoms, 49 k-points, bands at 3 k-points, spin-polarised): 1.9 min on 16 vCPUs (AMD EPYC).", "HSE06 single point (64 atoms, 3 k-points, spin-polarised, cell with vacuum): 3.2 h on 32 vCPUs (Intel Xeon).", "HSE06 single point (16 atoms, 24 k-points, spin-polarised, cell with vacuum): 43 min on 16 vCPUs (AMD EPYC).", "Together these used 147 vCPU-hours.", "These runs were for 7 cuts of its faces together."]}}